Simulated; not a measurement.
{"formula": "LaY2Co2", "space_group": "C2/c", "property": "altermagnetism and spin splitting", "method": {"name": "r²SCAN", "program": "The DFT code and BoltzTraP2 26.3.1", "known_error": "Its classing of a given order agreed with a second analysis for all 137 antiferromagnets in our tests, and r²SCAN overstated the largest splitting by 40% in the one metal that we set against photoemission (Yang et al., arXiv:2405.12575)."}, "notes": ["The remaining notes are on the crystal's structure and ground state.", "r²SCAN puts the magnetic metals Cr, Fe and Co too low in energy beside many of their compounds, so one that has been made can seem unstable, most of all where that element is among its competing phases.", "r²SCAN can give a metal moments that are too large, or that the real one lacks, and can choose the wrong order."], "caution": "Some of these results are doubtful; see the notes after them.", "values": {"is_altermagnet": true, "largest_spin_moment_within_a_sphere_μB": 1.13, "wave_type": "d", "mean_splitting_in_the_top_1_eV_of_filled_states_eV": 0.083, "mean_splitting_in_the_bottom_1_eV_of_empty_states_eV": 0.078, "largest_splitting_in_those_filled_states_eV": 0.48, "largest_spin_polarisation_of_a_current_percent": 36, "is_clearly_below_other_sorts_of_order": false, "best_other_order_less_best_altermagnet_meV_per_magnetic_atom": 1.4}, "structure": {"cell": {"a": 11.236, "b": 5.883, "c": 7.33, "beta": 100.43}, "sites": [["La", "4e", 0, 0.0864, 0.25], ["Y", "8f", 0.1625, 0.3889, 0.6529], ["Co", "8f", 0.1706, 0.1461, 0.0184]], "relaxed_in": "r²SCAN", "starting_structure": "a calculated one from the Alexandria database"}, "ground_state": {"method": "r²SCAN", "program": "dft", "energy_above_hull_meV_per_atom": 113, "magnetic_order": "antiferromagnetic"}, "notes_on_the_results": {"notes": ["In the calculated order, spins are parallel out to 2.22 Å, and opposed in all of the Co–Co pairs at 4.05 Å and in none at 4.16 Å. The real crystal's pattern can be another.", "It is an altermagnet, of d-wave type. No translation or inversion takes one spin's atoms to the other's, but a twofold rotation does. So the two spins' bands are split, with a sign that changes across two surfaces through Γ. Of the orders that were searched, the best that isn't an altermagnet lies within 4 meV per Co of it, which is too close to rank. That compares the best order of each sort on the structure and k-points of the search's rougher runs, and so leaves out what each gains by relaxing. An order that alternates from cell to cell is no altermagnet. For each of the 5 distinct ways to double the cell, the one that is most like this order was also run, with no atom moved from this order's own relaxed structure. The lowest of those, which alternates across the (110) planes, lies within 4 meV per Co of it, which is too close to rank. The energy that is given for the best other order counts the lowest of the doubled cells too.", "The splittings leave out spin–orbit coupling, and are between each band and the same band of the other spin at its k-point. A mean splitting is over a mesh of 1,009 k-points that is skewed to keep off the planes where symmetry allows no splitting. The largest splitting found in the top 1 eV of the filled states is 0.48 eV, between −0.34 and +0.14 eV from the Fermi level, at the zone-boundary point k = (0.5, 0.5, 0). Bands are paired in order of energy, which understates a splitting where they cross. By BoltzTraP2, at 300 K and with one relaxation time for both spins, a current is polarised by up to 36%, one way roughly along [2 3 0] and the other way roughly along [2 −3 0]. Here k is in the reciprocal axes of the conventional cell."]}, "run_times": {"this_property": ["r²SCAN single point with band energies (10 atoms, 480 k-points, bands at 504 k-points, spin-polarised): 89 s on 16 vCPUs (AMD EPYC).", "BoltzTraP2, band interpolation and Boltzmann transport for one spin (10 atoms, 8 bands, 488 irreducible k-points): 3 s on 16 vCPUs (AMD EPYC).", "r²SCAN single point, 6 runs (spin-polarised): from 34 s (10 atoms, 240 k-points) to 1.7 min (20 atoms, 120 k-points) on 16 vCPUs, summing to 5.7 min.", "Together these used 1.9 vCPU-hours."]}}